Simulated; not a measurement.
{"formula": "BaSn2O3", "space_group": "Pnna", "property": "band gap", "method": {"name": "HSE06, without phonons or spin–orbit coupling, but for the values that name the coupling", "program": "dft", "known_error": "In our tests on 31 oxides and halides of Zn, Cd, Ga, In, Ge, Sn or Sb, HSE06's gap was nearly always narrower than the measured one, by 0.55 eV on average."}, "notes": ["HSE06's band edges were sought on its k-mesh, at points where the ground state's bands lie at or near their edges, and where its own levels pointed to a narrower gap. So a place that symmetry doesn't fix is usually taken from those bands, and is only rough.", "The change that spin–orbit coupling makes to the gap is from HSE06 made self-consistent with it.", "Coordinates of k are in the reciprocal axes of the conventional cell."], "caution": "The crystal's structure or ground state is in some doubt; see the notes after the results.", "values": {"band_gap_eV": 1.48, "gap_type": "indirect", "valence_top_at": "near k = (0, 0, 0.2)", "conduction_bottom_at": "near k = (0, 0, 0.48)", "least_direct_gap_eV": 1.86, "least_direct_gap_at": "near k = (0, 0, 0.34)", "band_gap_with_spin_orbit_eV": 1.47, "least_direct_gap_with_spin_orbit_eV": 1.86}, "structure": {"cell": {"a": 11.06, "b": 8.102, "c": 5.609}, "sites": [["Ba", "4d", 0.2363, 0.25, 0.25], ["Sn", "8e", 0.0738, 0.0062, 0.744], ["O", "4d", 0.6259, 0.25, 0.25], ["O", "8e", 0.1045, 0.5218, 0.1219]], "relaxed_in": "r²SCAN", "starting_structure": "a calculated one from the Open Quantum Materials Database"}, "ground_state": {"method": "r²SCAN", "program": "dft", "energy_above_hull_meV_per_atom": 101, "band_gap_eV": 1.13, "band_gap_with_spin_orbit_eV": 1.12, "magnetic_order": "none"}, "notes_on_the_results": {"notes": ["The remaining notes are on the crystal's structure and ground state.", "Another structure of this formula, one from OQMD in space group C2/c, lies 17 meV per atom below the crystal."]}, "run_times": {"this_property": ["HSE06 single point with band energies (24 atoms, 32 k-points, bands at 3 k-points): 39 s on 32 vCPUs (AMD EPYC).", "HSE06 single point with band energies (24 atoms, 12 k-points, bands at 3 k-points): 20 s on 16 vCPUs (AMD EPYC).", "HSE06+SOC single point with band energies (24 atoms, 12 k-points, bands at 3 k-points): 1.7 min on 32 vCPUs (AMD EPYC).", "Together these used 81 vCPU-minutes."]}}